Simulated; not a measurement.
{"material": "amorphous Mg₀.₉Al₀.₁O₁.₀₅ on monolayer MoS₂", "family": "amorphous insulators on monolayer channels", "design": {"channel": "MoS2", "host": "Mg", "guest": "Al", "share": 0.1, "nitrogen": 0}, "what": "one periodic stack of amorphous Mg₀.₉Al₀.₁O₁.₀₅ and monolayer MoS₂, with two interfaces", "formula": "Al8Mg67Mo12H8O83S24", "method": "A stack is periodic, with one perfect trigonal prismatic sheet of 12 formula units between the two faces of a film of the insulator. The film was melted and quenched alone by the learned potential PET-MAD, with every mass set to 25 u, and four hydrogens on each face, which extra anions balance (two H₂O in an oxide). Restraints kept it within 21 Å, the anions apart, and each hydrogen on an anion near its face. That potential, with D3's dispersion, laid the sheet on the film and set the stack's height. Then r²SCAN+rVV10 relaxed its atoms for up to about eight steps at Γ, and r²SCAN at one other k-point lined up the sheet and the film's middle by the potentials at their atoms. The insulator's edges are medians over 6 cells of the glass alone, which PET-MAD quenched and r²SCAN relaxed. They are from PBE0 with 1/ε∞ of exact exchange, in one snapshot of PET-MAD's zero-point and 300 K vibrations. The sheet is cut from the 2H crystal, as r²SCAN+rVV10 relaxes that. Its edges are the free sheet's in HSE06, each moved as spin–orbit coupling moves r²SCAN's. The code is our DFT code, but for the crystal, the spin–orbit shifts and the glass's ε∞, which are VASP's.", "check_against_measurements": {"summary": "This method failed its check, against 20 barriers for holes by photoemission on MoS₂ and WS₂ of one or more layers. A change of insulator was 1.31 eV off (root mean square), where 0.5 was allowed and predicting no change gives 1.28. The values were 1.0 eV off, and the worst, one each of TiO₂ and ZnO, 2.5 eV. Three changes of channel on silica were 0.95 eV off, against 0.57. Six conduction edges by internal photoemission were from 0.4 eV too low to 1.4 eV too high. These figures are from before hydrogen was tethered to the anions in the melt. The channel's gap, which the barrier for electrons subtracts, is unchecked, as are the density, the permittivity and the bonds.", "properties": {}}, "caveats": ["The barriers rest on the dipoles of the film's faces, which the potential and the assumed amount of hydrogen set, and the standard errors leave that out. The potential feels no long-range field, and nothing keeps a film unpolarised. So a stack's barriers are for the film's middle, between faces whose own can differ by 2 eV. An insulator that is grown on a sheet may meet it quite differently, and its screening of the sheet's gap isn't included.", "A stack has a gap if r²SCAN gives it over 0.3 eV at its one k-point. The others are averaged in, and the mean is unsound if they are the majority.", "By our own rule, a cell is partly crystallised if its cations' strongest Bragg peak is over half a perfect crystal's. Glassy ones have 0.15 to 0.4 of it, and some lie between.", "The hybrid's gaps of these glasses can miss those of real films by about 2 eV either way. Silica's is 9.9 eV against a measured 8.9 (Afanas'ev and Stesmans, 2000).", "The quick quench leaves defects in some films, such as molecules of water, or silicon with under four anions."], "this_stack": {"electron_barrier_ev": 2.742, "hole_barrier_ev": 0.894, "r2scan_gap_at_one_k_point_ev": 1.164}, "mean_of_all_stacks": {"electron_barrier_ev": 2.899, "hole_barrier_ev": 0.736, "percent_with_a_gap": 100.0}, "partly_crystallised": false, "strongest_bragg_peak_of_the_cations": 0.254, "closest_pair_across_without_hydrogen": {"atoms": "S–Mg", "angstrom": 2.8}, "hydrogens_on_no_anion": 0, "oxygens_with_two_or_more_hydrogens": 0, "quench_ps": 15.0, "structure_from_learned_potential": {"lattice_angstrom": [[11.0, 0.0, 0.0], [-5.5, 9.526, 0.0], [0.0, 0.0, 26.059]], "sites_fractional": [["Mo", 0.2128, 0.6705, 0.0562], ["S", 0.8804, 0.3388, 0.9972], ["S", 0.8802, 0.3385, 0.1167], ["Mo", 0.3816, 0.0052, 0.0556], ["S", 0.0466, 0.671, 0.9968], ["S", 0.048, 0.6728, 0.1164], ["Mo", 0.2139, 0.1726, 0.0561], ["S", 0.8807, 0.8388, 0.9967], ["S", 0.8812, 0.8387, 0.1162], ["Mo", 0.38, 0.5055, 0.0569], ["S", 0.0444, 0.1713, 0.9978], ["S", 0.0472, 0.1721, 0.1162], ["Mo", 0.5492, 0.8396, 0.0562], ["S", 0.2128, 0.5041, 0.9968], ["S", 0.2123, 0.5049, 0.1163], ["Mo", 0.549, 0.3394, 0.0569], ["S", 0.2137, 0.005, 0.9963], ["S", 0.2145, 0.0058, 0.1148], ["Mo", 0.7161, 0.6721, 0.0565], ["S", 0.384, 0.3413, 0.9975], ["S", 0.3806, 0.3391, 0.1161], ["Mo", 0.8789, 0.0041, 0.0568], ["S", 0.5481, 0.6718, 0.997], ["S", 0.5496, 0.6728, 0.1156], ["Mo", 0.7144, 0.1717, 0.0567], ["S", 0.3809, 0.8373, 0.9963], ["S", 0.3816, 0.8369, 0.1145], ["Mo", 0.881, 0.5053, 0.057], ["S", 0.5489, 0.1733, 0.9966], ["S", 0.5478, 0.1717, 0.1159], ["Mo", 0.0464, 0.8377, 0.0561], ["S", 0.7155, 0.5056, 0.9973], ["S", 0.715, 0.5058, 0.1165], ["Mo", 0.0461, 0.3387, 0.0569], ["S", 0.7142, 0.0058, 0.9966], ["S", 0.7132, 0.0054, 0.1166], ["Mg", 0.7555, 0.7228, 0.4025], ["Mg", 0.503, 0.7123, 0.4306], ["Mg", 0.3399, 0.7488, 0.2465], ["O", 0.281, 0.5986, 0.6475], ["Mg", 0.936, 0.2279, 0.6819], ["O", 0.9557, 0.4176, 0.6969], ["Al", 0.1377, 0.8134, 0.6957], ["O", 0.1761, 0.6928, 0.2903], ["O", 0.6078, 0.4577, 0.874], ["Mg", 0.7211, 0.2655, 0.6928], ["O", 0.9128, 0.4434, 0.3729], ["Al", 0.9709, 0.5869, 0.52], ["O", 0.8055, 0.5736, 0.5152], ["Mg", 0.6147, 0.0024, 0.3682], ["Mg", 0.4942, 0.8084, 0.5411], ["O", 0.1426, 0.3199, 0.7191], ["Mg", 0.5815, 0.5745, 0.8065], ["O", 0.6479, 0.1447, 0.2415], ["O", 0.9447, 0.7613, 0.2936], ["O", 0.9411, 0.7472, 0.4088], ["O", 0.2595, 0.1779, 0.6774], ["Mg", 0.6156, 0.319, 0.2471], ["Mg", 0.5427, 0.4462, 0.4129], ["O", 0.3271, 0.2704, 0.7956], ["Mg", 0.6431, 0.69, 0.6241], ["O", 0.8988, 0.0915, 0.2429], ["Mg", 0.4601, 0.4036, 0.3113], ["O", 0.7864, 0.1107, 0.3278], ["O", 0.9783, 0.0084, 0.3377], ["Mg", 0.4013, 0.3898, 0.8758], ["O", 0.2537, 0.9804, 0.3169], ["O", 0.3571, 0.8299, 0.5842], ["O", 0.4693, 0.0276, 0.3996], ["O", 0.7844, 0.9617, 0.8572], ["Mg", 0.298, 0.8251, 0.3446], ["O", 0.9451, 0.4984, 0.8185], ["O", 0.978, 0.0901, 0.6479], ["O", 0.8574, 0.9003, 0.4723], ["O", 0.5544, 0.8503, 0.7658], ["Mg", 0.9551, 0.3502, 0.7784], ["O", 0.0647, 0.2546, 0.3964], ["Mg", 0.007, 0.6164, 0.4104], ["Mg", 0.2618, 0.4194, 0.7865], ["O", 0.2215, 0.2494, 0.8962], ["Mg", 0.9366, 0.3236, 0.4237], ["O", 0.3257, 0.9021, 0.6976], ["Mg", 0.381, 0.6999, 0.8118], ["O", 0.4338, 0.0863, 0.814], ["Mg", 0.0046, 0.5188, 0.3055], ["Mg", 0.8177, 0.0476, 0.4979], ["Mg", 0.9198, 0.5265, 0.6456], ["O", 0.0702, 0.2897, 0.8221], ["Al", 0.5791, 0.7412, 0.7187], ["Mg", 0.8607, 0.04, 0.3869], ["O", 0.668, 0.9873, 0.5508], ["O", 0.409, 0.5493, 0.8399], ["Mg", 0.2325, 0.6125, 0.4657], ["O", 0.8133, 0.8164, 0.5887], ["O", 0.217, 0.3168, 0.5991], ["Mg", 0.1254, 0.8277, 0.2599], ["O", 0.0831, 0.9759, 0.2292], ["Mg", 0.7773, 0.5112, 0.8234], ["O", 0.481, 0.8829, 0.3038], ["O", 0.3619, 0.3024, 0.3897], ["Mg", 0.5999, 0.1472, 0.4575], ["Mg", 0.5643, 0.0936, 0.5655], ["Mg", 0.5676, 0.3702, 0.6062], ["O", 0.9688, 0.2234, 0.5301], ["O", 0.2493, 0.2745, 0.4998], ["O", 0.6522, 0.8347, 0.3813], ["O", 0.015, 0.5065, 0.4704], ["O", 0.0985, 0.9595, 0.8548], ["O", 0.5855, 0.8215, 0.6582], ["Mg", 0.1344, 0.1423, 0.8326], ["Mg", 0.9023, 0.7972, 0.7456], ["Mg", 0.2553, 0.9173, 0.5574], ["Mg", 0.632, 0.5061, 0.7048], ["O", 0.2394, 0.2858, 0.2932], ["Mg", 0.6901, 0.9943, 0.2616], ["O", 0.4088, 0.1842, 0.2275], ["O", 0.334, 0.5266, 0.4371], ["O", 0.2378, 0.516, 0.5385], ["O", 0.0497, 0.7206, 0.7504], ["Mg", 0.3765, 0.131, 0.3731], ["O", 0.5217, 0.3851, 0.5321], ["Mg", 0.2474, 0.4587, 0.2676], ["O", 0.3117, 0.8989, 0.2212], ["Mg", 0.8358, 0.2621, 0.2728], ["Mg", 0.474, 0.9914, 0.757], ["O", 0.6367, 0.3421, 0.4358], ["O", 0.9756, 0.497, 0.5765], ["Mg", 0.264, 0.4144, 0.3759], ["Mg", 0.7137, 0.3793, 0.3564], ["Mg", 0.9013, 0.876, 0.844], ["Mg", 0.364, 0.5216, 0.599], ["O", 0.0976, 0.7702, 0.517], ["O", 0.1618, 0.0243, 0.5818], ["Mg", 0.3322, 0.3797, 0.6889], ["Mg", 0.3804, 0.0985, 0.6695], ["O", 0.6137, 0.4195, 0.7744], ["Mg", 0.7729, 0.9892, 0.615], ["O", 0.5233, 0.1784, 0.7223], ["O", 0.0499, 0.9084, 0.69], ["O", 0.5909, 0.4902, 0.2484], ["O", 0.2557, 0.7754, 0.8307], ["O", 0.0444, 0.3753, 0.2823], ["O", 0.6842, 0.8047, 0.26], ["Mg", 0.0248, 0.8724, 0.4674], ["O", 0.4589, 0.1651, 0.6034], ["O", 0.4083, 0.0502, 0.5079], ["Mg", 0.8979, 0.9085, 0.2712], ["Mg", 0.1564, 0.5031, 0.7021], ["Mg", 0.7675, 0.5918, 0.2883], ["O", 0.7203, 0.4335, 0.6573], ["Mg", 0.3556, 0.1909, 0.5351], ["Mg", 0.4573, 0.056, 0.2719], ["Mg", 0.2391, 0.1239, 0.2698], ["Mg", 0.0298, 0.2015, 0.3125], ["O", 0.2014, 0.5658, 0.7719], ["O", 0.8057, 0.4313, 0.2799], ["Mg", 0.4002, 0.8046, 0.6532], ["O", 0.5246, 0.2463, 0.3193], ["Mg", 0.3262, 0.9052, 0.4505], ["O", 0.2096, 0.7345, 0.4077], ["Al", 0.1052, 0.6439, 0.7977], ["O", 0.9448, 0.9909, 0.774], ["Mg", 0.5497, 0.7378, 0.3177], ["O", 0.3739, 0.6087, 0.222], ["Mg", 0.7762, 0.013, 0.7854], ["O", 0.791, 0.6952, 0.8103], ["O", 0.7744, 0.1795, 0.6324], ["Mg", 0.8587, 0.2892, 0.5674], ["Mg", 0.2619, 0.9479, 0.8471], ["O", 0.4195, 0.7939, 0.4743], ["O", 0.188, 0.0103, 0.4253], ["Mg", 0.1817, 0.6305, 0.5896], ["O", 0.6642, 0.542, 0.3549], ["Mg", 0.9919, 0.8567, 0.6164], ["Al", 0.1488, 0.3267, 0.5369], ["O", 0.3949, 0.5504, 0.3264], ["Mg", 0.0761, 0.0902, 0.7175], ["Mg", 0.7338, 0.7222, 0.5185], ["O", 0.7243, 0.714, 0.7041], ["O", 0.6987, 0.2673, 0.5264], ["O", 0.0772, 0.7226, 0.6365], ["Mg", 0.0614, 0.8966, 0.3593], ["O", 0.5304, 0.6511, 0.5564], ["Mg", 0.4254, 0.4934, 0.4992], ["O", 0.7662, 0.1227, 0.4358], ["O", 0.4619, 0.5613, 0.7383], ["O", 0.6073, 0.6145, 0.4565], ["O", 0.4992, 0.4838, 0.6433], ["Al", 0.1494, 0.1468, 0.6224], ["Mg", 0.1887, 0.1895, 0.4313], ["Al", 0.4709, 0.2404, 0.7796], ["Al", 0.6714, 0.4012, 0.5004], ["O", 0.8026, 0.1753, 0.7463], ["Mg", 0.557, 0.6311, 0.2197], ["H", 0.0882, 0.9957, 0.1932], ["H", 0.3889, 0.1619, 0.1919], ["H", 0.3279, 0.9317, 0.1865], ["H", 0.9387, 0.1173, 0.2092], ["H", 0.742, 0.9677, 0.8883], ["H", 0.0725, 0.3161, 0.8575], ["H", 0.6431, 0.4907, 0.9083], ["H", 0.192, 0.1994, 0.9279]]}, "structure_after_r2scan": {"lattice_angstrom": [[11.0, 0.0, 0.0], [-5.5, 9.526, 0.0], [0.0, 0.0, 26.059]], "sites_fractional": [["Mo", 0.2313, 0.6495, 0.0537], ["S", 0.8974, 0.3169, 0.9942], ["S", 0.8984, 0.3169, 0.1144], ["Mo", 0.3989, 0.9837, 0.0532], ["S", 0.0643, 0.6493, 0.9937], ["S", 0.0658, 0.6513, 0.114], ["Mo", 0.2311, 0.1511, 0.0531], ["S", 0.8967, 0.8163, 0.9938], ["S", 0.8985, 0.816, 0.1141], ["Mo", 0.3968, 0.4836, 0.0541], ["S", 0.061, 0.1482, 0.9946], ["S", 0.0651, 0.1507, 0.1139], ["Mo", 0.5648, 0.817, 0.0542], ["S", 0.2309, 0.4829, 0.9934], ["S", 0.2303, 0.4832, 0.1141], ["Mo", 0.5649, 0.3169, 0.0545], ["S", 0.2318, 0.9838, 0.9931], ["S", 0.2313, 0.9843, 0.1121], ["Mo", 0.7317, 0.6499, 0.0545], ["S", 0.4002, 0.3186, 0.9944], ["S", 0.3967, 0.3172, 0.1138], ["Mo", 0.8969, 0.9825, 0.0546], ["S", 0.5651, 0.6503, 0.9944], ["S", 0.5646, 0.6498, 0.1142], ["Mo", 0.7312, 0.1504, 0.0544], ["S", 0.3988, 0.8163, 0.9936], ["S", 0.398, 0.8158, 0.1134], ["Mo", 0.8987, 0.4837, 0.0544], ["S", 0.5658, 0.1514, 0.9939], ["S", 0.5642, 0.1493, 0.1142], ["Mo", 0.0644, 0.8165, 0.0532], ["S", 0.7321, 0.4836, 0.9948], ["S", 0.7318, 0.483, 0.1147], ["Mo", 0.0645, 0.3171, 0.0537], ["S", 0.7311, 0.9838, 0.9946], ["S", 0.7306, 0.9836, 0.1146], ["Mg", 0.7544, 0.7298, 0.4046], ["Mg", 0.5066, 0.7257, 0.4341], ["Mg", 0.3389, 0.7448, 0.2483], ["O", 0.2738, 0.5988, 0.6484], ["Mg", 0.9354, 0.2373, 0.6835], ["O", 0.9509, 0.4251, 0.7005], ["Al", 0.1334, 0.8204, 0.7005], ["O", 0.1733, 0.6923, 0.2903], ["O", 0.6, 0.4543, 0.876], ["Mg", 0.7191, 0.2735, 0.6935], ["O", 0.907, 0.4482, 0.3723], ["Al", 0.9679, 0.594, 0.5199], ["O", 0.8025, 0.5804, 0.5155], ["Mg", 0.6129, 0.0086, 0.3693], ["Mg", 0.4907, 0.8176, 0.5429], ["O", 0.1382, 0.3286, 0.7219], ["Mg", 0.58, 0.5868, 0.8074], ["O", 0.6439, 0.1438, 0.2384], ["O", 0.941, 0.7614, 0.2911], ["O", 0.9396, 0.7541, 0.4078], ["O", 0.2587, 0.1883, 0.6799], ["Mg", 0.6093, 0.3187, 0.2459], ["Mg", 0.534, 0.4546, 0.4122], ["O", 0.3228, 0.2764, 0.7985], ["Mg", 0.6347, 0.7009, 0.6255], ["O", 0.8929, 0.0869, 0.2409], ["Mg", 0.4503, 0.4018, 0.3095], ["O", 0.7804, 0.113, 0.3262], ["O", 0.9731, 0.0107, 0.3354], ["Mg", 0.3938, 0.3846, 0.8717], ["O", 0.2504, 0.9813, 0.3142], ["O", 0.3488, 0.8318, 0.5854], ["O", 0.4655, 0.0336, 0.3993], ["O", 0.7838, 0.9692, 0.8611], ["Mg", 0.2952, 0.8281, 0.3445], ["O", 0.9379, 0.5006, 0.8218], ["O", 0.9784, 0.0992, 0.6504], ["O", 0.8543, 0.9039, 0.4739], ["O", 0.5483, 0.8551, 0.7706], ["Mg", 0.9499, 0.3559, 0.7798], ["O", 0.0615, 0.262, 0.3935], ["Mg", 0.004, 0.622, 0.41], ["Mg", 0.2603, 0.4307, 0.7877], ["O", 0.2206, 0.2489, 0.9012], ["Mg", 0.933, 0.3295, 0.4231], ["O", 0.3221, 0.9086, 0.7003], ["Mg", 0.3744, 0.7068, 0.8173], ["O", 0.4246, 0.0889, 0.814], ["Mg", 0.9991, 0.5197, 0.3044], ["Mg", 0.8132, 0.0525, 0.4975], ["Mg", 0.917, 0.5315, 0.6469], ["O", 0.0697, 0.3022, 0.8255], ["Al", 0.5676, 0.7453, 0.7223], ["Mg", 0.861, 0.0499, 0.3849], ["O", 0.6655, 0.9966, 0.5518], ["O", 0.406, 0.555, 0.8431], ["Mg", 0.2307, 0.6186, 0.4653], ["O", 0.8094, 0.8246, 0.5924], ["O", 0.218, 0.3196, 0.5976], ["Mg", 0.1232, 0.8263, 0.2588], ["O", 0.0803, 0.9723, 0.2256], ["Mg", 0.7706, 0.5147, 0.8264], ["O", 0.4791, 0.8842, 0.3035], ["O", 0.3564, 0.3115, 0.3844], ["Mg", 0.5961, 0.1557, 0.4572], ["Mg", 0.5611, 0.1038, 0.5651], ["Mg", 0.5654, 0.3804, 0.6077], ["O", 0.9659, 0.2279, 0.5299], ["O", 0.2477, 0.2805, 0.4977], ["O", 0.6508, 0.8411, 0.3826], ["O", 0.012, 0.5126, 0.4703], ["O", 0.0993, 0.9744, 0.8653], ["O", 0.5746, 0.8249, 0.6622], ["Mg", 0.1243, 0.1489, 0.8336], ["Mg", 0.9004, 0.8059, 0.7511], ["Mg", 0.2501, 0.9217, 0.5578], ["Mg", 0.6305, 0.5145, 0.7062], ["O", 0.2338, 0.2841, 0.2857], ["Mg", 0.6845, 0.9932, 0.2619], ["O", 0.4069, 0.1791, 0.2232], ["O", 0.3376, 0.5379, 0.4347], ["O", 0.2364, 0.5189, 0.5376], ["O", 0.0533, 0.7375, 0.758], ["Mg", 0.3706, 0.1346, 0.3715], ["O", 0.5186, 0.394, 0.5336], ["Mg", 0.2374, 0.4544, 0.2613], ["O", 0.3103, 0.8921, 0.2195], ["Mg", 0.8278, 0.263, 0.2721], ["Mg", 0.4765, 0.001, 0.7575], ["O", 0.6275, 0.3494, 0.4355], ["O", 0.9734, 0.5058, 0.5769], ["Mg", 0.2608, 0.4282, 0.3735], ["Mg", 0.7063, 0.3841, 0.3562], ["Mg", 0.9012, 0.8824, 0.8508], ["Mg", 0.3602, 0.5256, 0.5995], ["O", 0.0942, 0.7774, 0.5164], ["O", 0.159, 0.0276, 0.5854], ["Mg", 0.3286, 0.3911, 0.6907], ["Mg", 0.377, 0.1054, 0.6704], ["O", 0.6072, 0.4266, 0.7762], ["Mg", 0.7775, 0.0033, 0.6148], ["O", 0.5216, 0.1867, 0.7234], ["O", 0.045, 0.915, 0.6944], ["O", 0.5841, 0.4887, 0.2459], ["O", 0.244, 0.7726, 0.8408], ["O", 0.0366, 0.3752, 0.2788], ["O", 0.6766, 0.8022, 0.2597], ["Mg", 0.0235, 0.8806, 0.4663], ["O", 0.4592, 0.1751, 0.6049], ["O", 0.4031, 0.0567, 0.5086], ["Mg", 0.8942, 0.9081, 0.2694], ["Mg", 0.1525, 0.5133, 0.705], ["Mg", 0.7609, 0.5936, 0.2868], ["O", 0.7181, 0.4424, 0.6589], ["Mg", 0.353, 0.1992, 0.5364], ["Mg", 0.4544, 0.0542, 0.2709], ["Mg", 0.2377, 0.1226, 0.2652], ["Mg", 0.0285, 0.2032, 0.3088], ["O", 0.1978, 0.5764, 0.775], ["O", 0.7987, 0.432, 0.2788], ["Mg", 0.3899, 0.8072, 0.6546], ["O", 0.5178, 0.2471, 0.3169], ["Mg", 0.3232, 0.9116, 0.4508], ["O", 0.207, 0.74, 0.4077], ["Al", 0.0993, 0.6482, 0.8036], ["O", 0.9541, 0.0048, 0.781], ["Mg", 0.5505, 0.7392, 0.3205], ["O", 0.3613, 0.6054, 0.2131], ["Mg", 0.7768, 0.0186, 0.7886], ["O", 0.7906, 0.7028, 0.817], ["O", 0.7788, 0.1925, 0.6331], ["Mg", 0.8572, 0.2976, 0.5665], ["Mg", 0.2535, 0.9504, 0.848], ["O", 0.4162, 0.8015, 0.4759], ["O", 0.1854, 0.0189, 0.4225], ["Mg", 0.1783, 0.633, 0.5897], ["O", 0.6559, 0.5489, 0.3535], ["Mg", 0.9878, 0.863, 0.6205], ["Al", 0.1465, 0.3295, 0.536], ["O", 0.3858, 0.5537, 0.3183], ["Mg", 0.0757, 0.1001, 0.7202], ["Mg", 0.7329, 0.7292, 0.5209], ["O", 0.7161, 0.7216, 0.7133], ["O", 0.6962, 0.2757, 0.5253], ["O", 0.0726, 0.727, 0.6418], ["Mg", 0.0582, 0.9015, 0.3577], ["O", 0.5272, 0.6607, 0.5579], ["Mg", 0.4231, 0.503, 0.5002], ["O", 0.7621, 0.1276, 0.4347], ["O", 0.4478, 0.5653, 0.7408], ["O", 0.6055, 0.6217, 0.4578], ["O", 0.4972, 0.4941, 0.6455], ["Al", 0.1487, 0.1535, 0.6245], ["Mg", 0.188, 0.1992, 0.4288], ["Al", 0.4656, 0.2457, 0.7801], ["Al", 0.6662, 0.4096, 0.5004], ["O", 0.7987, 0.1775, 0.7483], ["Mg", 0.5453, 0.6288, 0.2212], ["H", 0.0835, 0.996, 0.19], ["H", 0.39, 0.1491, 0.1882], ["H", 0.3303, 0.9278, 0.1853], ["H", 0.9335, 0.1162, 0.2074], ["H", 0.7297, 0.9672, 0.8902], ["H", 0.0704, 0.3319, 0.8604], ["H", 0.6331, 0.4926, 0.9098], ["H", 0.2025, 0.1596, 0.9147]]}, "definitions": "The barrier for holes is the channel's valence edge less the insulator's, and that for electrons is the insulator's conduction edge less the channel's. By our own rule, the glass's valence edge passes over one filled level for every 20 anions, which in oxides usually puts it 0.2 to 0.7 eV under the highest, and with nitrogen can put it further. Its conduction edge passes over up to as many empty levels that are spread over fewer than ten atoms.", "run_times": ["r²SCAN and HSE06 on the channel in our DFT code, 2 runs (3 to 12 atoms): 8 to 30 s each on 16 vCPUs (AMD EPYC, Intel Xeon).", "melt, quench and vibrations of the glass with PET-MAD, 6 runs (131 atoms): 1,140 to 2,102 s each on 4 vCPUs (AMD EPYC, Intel Xeon).", "r²SCAN relaxation of the glass in our DFT code, 6 runs (131 atoms): 103 to 447 s each on 16 vCPUs (AMD EPYC, Intel Xeon).", "levels of the glass in our DFT code, once with HSE06 and twice with dielectric-dependent PBE0, 6 runs (131 atoms): 285 to 595 s each on 16 vCPUs (AMD EPYC).", "melt and quench of the film with PET-MAD, 16 runs (166 atoms): 1,147 to 3,192 s each on 4 vCPUs (AMD EPYC, Intel Xeon).", "relaxation of the sheet on the film with PET-MAD and D3, 16 runs (202 atoms): 374 to 704 s each on 4 vCPUs (AMD EPYC, Intel Xeon).", "r²SCAN+rVV10 relaxation of the stack in our DFT code, 16 runs (202 atoms): 73 to 170 s each on 16 vCPUs (AMD EPYC, Intel Xeon)."]}